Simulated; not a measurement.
{"property": "hyperfine couplings of a paramagnetic defect, as ESR and ENDOR would see them", "host": "diamond", "formula": "C", "defect": "Mg on a site of C next to N on a site of C", "symbol": "Mg_C–N_C", "charge": 1, "spin_S": "1", "method": "Every coupling is calculated by DFT, and not measured, in the plane-wave PAW program VASP 6.6.1 (a patched build), with the tensors as in Szász, Hornos, Marsman and Gali (Phys. Rev. B 88, 075202). Each is under its method's name: the screened hybrid HSE06; DD-PBE0, an unscreened hybrid with a share of 1/ε∞ = 0.173 of exact exchange (with ε∞ from r²SCAN in our DFT code); the meta-GGA r²SCAN; or the GGA PBEsol. With less exact exchange a trapped carrier tends to spread further. The cell has 216 sites, on r²SCAN's lattice from our DFT code, with the Γ point alone, a cutoff of 405 eV and the PAW files C, Mg_pv and N. The starting structure and the spin came from an earlier search over sites, shapes and spins, in r²SCAN and HSE06 in our DFT code. HSE06 relaxed it at that spin, aiming at forces under 0.05 eV/Å. Each method was then made self-consistent at that one structure and spin, from HSE06's orbitals. The contact term includes VASP's perturbative term for the core's polarisation at C and N, which VASP finds with a GGA's potential in every method. It leaves out the frozen core's polarisation at Mg. The calculation is scalar-relativistic, with no spin–orbit coupling, and so has no g shift and no orbital term. It has no vibrations either. Nuclear spins, moments and abundances are from EasySpin's table, after Stone (IAEA INDC(NDS)-0658 and 0650).", "lab_check": "For nuclei other than transition-metal guests' own, the method passed its check against 73 measured couplings of 45 centres: HSE06's median error in a coupling's size was 7%, with 65 within 30%. DD-PBE0's was 7%, r²SCAN's 10% and PBEsol's 19%. HSE06's median error in 16 measured quadrupole couplings' sizes was 8%, and 58 of 71 centres had the point group of their source's model. Signs weren't checked, and many of the measured values were read from abstracts or from others' tables. Another 8 measured centres have no finished calculation.", "known_error": "In tests in HSE06 on a few centres, the largest coupling of the atom with the most spin changed by up to 7% in a cell twice as large (5 centres, in SiC, AlN, Si₃N₄ and HfO₂), by up to 3% with a higher cutoff and finer grids (9 centres), and by under 1% when relaxed further (10). In the first two of those tests, weaker couplings changed by up to 11% and 6%. All of those were at the Γ point. For five more centres in smaller cells of InGaZnO₄, In₂O₃ and ZnO, three of them at a mean-value point, the higher cutoff and finer grids changed none by over 4%. In narrower gaps the spin reaches further, and the errors are larger: for Se⁺ in Si, in PBEsol, 512 sites on a mesh changed the nearest Si's coupling by about 20%, and a weaker one by over a factor of two. Each PAW file was tested on a few small radicals or free ions, against all-electron X2C in PySCF in the same functional, with the coupling's operator by our own code. Each isotope below has VASP's error in a for the worst test with s-like spin, and for the worst with pure p or d spin, whose a comes from polarisation alone, where there was such a test. Those errors are percentages of the all-electron HSE06 value, and a positive one lies on the side away from zero. With p or d spin, much of r²SCAN's and PBEsol's difference from HSE06 in a is this error in the core's treatment, so b and the atoms' spins compare the functionals more fairly. The field gradients weren't tested in that way. Quadrupole couplings of B, Zn, Ga, Ge and In may be somewhat off. Searching 61 defects again, with three times the random moves, found a lower state at 7 of their 183 stable charges (4%).", "definitions": "Couplings are for H = S·A·I, with the state's whole spin S, and include the sign of the isotope's magnetic moment. The isotropic part a is the contact term. The axial part b is half of the dipolar principal value of largest size, so an axial tensor has a + 2b along its axis and a − b across it. At g = 2, 28.0 MHz splits a line by 1 mT. Vzz is the electric field gradient's principal value of largest size, and η is |Vxx − Vyy|/|Vzz|. In the methods other than HSE06, b and Vzz are from the principal values whose axes lie nearest to HSE06's. An atom's spin is the net spin, in electrons, of all the space that is nearer to it than to any other atom, so a vacancy's is shared among its neighbours. The parts by angular momentum are those within its PAW sphere, which misses much of a diffuse orbital and can take in some of a neighbour's. Places are in Å from the defect's middle. They and the axes are in the Cartesian frame of the primitive cell below. A small v is a vacancy.", "notes": ["Another state, with Sz = 0, was relaxed too, and in HSE06 lies 0.20 eV above this one. That one has opposed spins, and so is a mixture of spin states, whose own energies usually lie further apart.", "A list of an atom's neighbours stops at twelve, so more can lie within its range of lengths."], "structure_in_HSE06": {"in_words": "One Mg lies on a 4-fold site of C, with 1 N at 1.80 Å and 11 C at 1.87 to 2.55 Å. One N lies 0.30 Å from a 4-fold site of C, with 3 C at 1.49 Å and 1 Mg at 1.80 Å. Those two atoms are 1.80 Å apart.", "atoms_as_element_x_y_z_spin": ["Mg 0.52 -0.52 0.52 0.13", "N -0.52 0.52 -0.52 0.00", "C -1.28 1.28 0.51 0.00", "C 0.50 1.28 -1.28 0.00", "C -1.28 -0.50 -1.28 0.00", "C 1.62 -1.62 -0.51 0.41", "C -0.51 -1.62 1.62 0.41", "C 1.62 0.51 1.62 0.41"]}, "spin_on_all_atoms_by_element": {"HSE06": {"C": 1.87, "Mg": 0.13, "N": 0.0}, "DD-PBE0": {"C": 1.87, "Mg": 0.13, "N": 0.0}, "r²SCAN": {"C": 1.88, "Mg": 0.12, "N": 0.0}, "PBEsol": {"C": 1.87, "Mg": 0.12, "N": 0.0}}, "isotopes": {"²⁵Mg": {"I": "5/2", "γ/2π_MHz/T": -2.608, "Q_barn": 0.199, "natural_abundance_percent": 10.0, "tests_on_radicals": {"with s-like spin": {"all_electron_a_in_HSE06_MHz": -177, "VASP's_error_percent": {"HSE06": 0, "r²SCAN": -6, "PBEsol": 0}}, "VASP's_error_in_b_in_HSE06_percent": 1}}, "¹⁴N": {"I": "1", "γ/2π_MHz/T": 3.078, "Q_barn": 0.02044, "natural_abundance_percent": 99.632, "tests_on_radicals": {"with s-like spin": {"all_electron_a_in_HSE06_MHz": 127, "VASP's_error_percent": {"HSE06": 2, "r²SCAN": 13, "PBEsol": 5}}, "with pure p spin": {"all_electron_a_in_HSE06_MHz": 26.2, "VASP's_error_percent": {"HSE06": 6, "r²SCAN": 67, "PBEsol": 22}}, "VASP's_error_in_b_in_HSE06_percent": 3}}, "¹³C": {"I": "1/2", "γ/2π_MHz/T": 10.708, "natural_abundance_percent": 1.07, "tests_on_radicals": {"with s-like spin": {"all_electron_a_in_HSE06_MHz": 288, "VASP's_error_percent": {"HSE06": 1, "r²SCAN": 9, "PBEsol": 5}}, "with pure p spin": {"all_electron_a_in_HSE06_MHz": 83.2, "VASP's_error_percent": {"HSE06": 5, "r²SCAN": 40, "PBEsol": 19}}, "VASP's_error_in_b_in_HSE06_percent": 3}}}, "about_the_shells": "No symmetry was imposed on the runs. The approximate point group has those of the crystal's operations that keep the nearby atoms within 0.07 Å (0.2 Å in a flexible network, if its bonds match), and the main spins and their couplings within 15%, in HSE06 or on a mesh if one was run. Spins and tensors are averaged over it, since the supercell and its k-point often have less symmetry than the defect. Where they split like nuclei by more than that, the group found is too low. A shell is the nuclei of one element that lie about as far from the defect's middle and whose principal values match within about 5% of the largest, by symmetry or by chance. Its values are their mean, and its place, neighbours and axis are those of one of them. Only the defect's own atoms, those with the most spin and the most strongly coupled are given, and none that lies nearly as close to the defect's image in the next cell. The values are for one frozen structure, whose spin can be gathered on fewer atoms than ESR finds. A real centre that hops or tunnels between like distortions shows their average, and one on another of the host's sites may differ.", "approximate_point_group": "C3v", "shells": [{"nucleus": "²⁵Mg", "count": 1, "role": "the defect's own", "place_Å": "0.52 -0.52 0.52", "from_the_nearest_atom_with_the_most_spin_Å": 1.87, "neighbours": "1 N at 1.80 Å and 11 C at 1.87 to 2.55 Å", "spin_on_each_atom": {"HSE06": 0.127, "DD-PBE0": 0.127, "r²SCAN": 0.121, "PBEsol": 0.124}, "spin_in_its_sphere_in_HSE06": {"s": -0.011, "p": 0.081, "d": 0.039}, "isotropic_a_MHz": {"HSE06": 14.9, "DD-PBE0": 12.5, "r²SCAN": 9.3, "PBEsol": 5.22}, "axial_b_MHz": {"HSE06": 3.7, "DD-PBE0": 3.59, "r²SCAN": 3.36, "PBEsol": 3.24}, "principal_values_in_HSE06_MHz": [22.3, 11.2, 11.2], "axis_of_b_in_HSE06": "-0.58 0.58 -0.58", "quadrupole_coupling_eQVzz/h_MHz": {"HSE06": -17.5, "DD-PBE0": -16.8, "r²SCAN": -15.6, "PBEsol": -14.5}, "η_in_HSE06": 0.0}, {"nucleus": "¹⁴N", "count": 1, "role": "the defect's own", "place_Å": "-0.52 0.52 -0.52", "from_the_nearest_atom_with_the_most_spin_Å": 3.02, "neighbours": "3 C at 1.49 Å and 1 Mg at 1.80 Å", "spin_on_each_atom": {"HSE06": 0.0, "DD-PBE0": 0.001, "r²SCAN": 0.001, "PBEsol": 0.002}, "spin_in_its_sphere_in_HSE06": {"s": -0.001}, "isotropic_a_MHz": {"HSE06": -1.75, "DD-PBE0": -1.55, "r²SCAN": -1.49, "PBEsol": -1.01}, "core's_part_of_a_in_HSE06_MHz": -0.03, "axial_b_MHz": {"HSE06": -0.02, "DD-PBE0": -0.01, "r²SCAN": -0.02, "PBEsol": -0.02}, "principal_values_in_HSE06_MHz": [-1.78, -1.73, -1.73], "quadrupole_coupling_eQVzz/h_MHz": {"HSE06": -6.91, "DD-PBE0": -6.88, "r²SCAN": -7.04, "PBEsol": -6.63}, "η_in_HSE06": 0.0}, {"nucleus": "¹³C", "count": 3, "role": "the one with the most spin in HSE06", "place_Å": "1.62 -1.62 -0.51", "neighbours": "3 C at 1.48 to 1.49 Å and 1 Mg at 1.87 Å", "spin_on_each_atom": {"HSE06": 0.407, "DD-PBE0": 0.394, "r²SCAN": 0.385, "PBEsol": 0.347}, "spin_in_its_sphere_in_HSE06": {"s": 0.017, "p": 0.272}, "isotropic_a_MHz": {"HSE06": 30.7, "DD-PBE0": 26.5, "r²SCAN": 36.6, "PBEsol": 17.0}, "core's_part_of_a_in_HSE06_MHz": -29.8, "axial_b_MHz": {"HSE06": 25.3, "DD-PBE0": 24.5, "r²SCAN": 24.6, "PBEsol": 21.3}, "principal_values_in_HSE06_MHz": [81.3, 5.68, 5.15], "axis_of_b_in_HSE06": "-0.56 0.56 0.61"}, {"nucleus": "¹³C", "count": 3, "place_Å": "3.25 -3.25 -0.35", "from_the_nearest_atom_with_the_most_spin_Å": 2.31, "neighbours": "4 C at 1.52 to 1.55 Å", "spin_on_each_atom": {"HSE06": 0.036, "DD-PBE0": 0.036, "r²SCAN": 0.037, "PBEsol": 0.035}, "spin_in_its_sphere_in_HSE06": {"s": 0.004, "p": 0.024}, "isotropic_a_MHz": {"HSE06": 12.6, "DD-PBE0": 12.1, "r²SCAN": 13.7, "PBEsol": 10.8}, "core's_part_of_a_in_HSE06_MHz": -2.4, "axial_b_MHz": {"HSE06": 2.51, "DD-PBE0": 2.51, "r²SCAN": 2.62, "PBEsol": 2.41}, "principal_values_in_HSE06_MHz": [17.6, 10.1, 10.0], "axis_of_b_in_HSE06": "-0.61 0.61 0.51"}, {"nucleus": "¹³C", "count": 6, "place_Å": "1.44 -3.24 -2.15", "from_the_nearest_atom_with_the_most_spin_Å": 2.32, "neighbours": "4 C at 1.52 to 1.55 Å", "spin_on_each_atom": {"HSE06": 0.036, "DD-PBE0": 0.036, "r²SCAN": 0.037, "PBEsol": 0.036}, "spin_in_its_sphere_in_HSE06": {"s": 0.004, "p": 0.024}, "isotropic_a_MHz": {"HSE06": 12.0, "DD-PBE0": 11.5, "r²SCAN": 13.0, "PBEsol": 10.2}, "core's_part_of_a_in_HSE06_MHz": -2.43, "axial_b_MHz": {"HSE06": 2.55, "DD-PBE0": 2.54, "r²SCAN": 2.64, "PBEsol": 2.44}, "principal_values_in_HSE06_MHz": [17.1, 9.51, 9.37], "axis_of_b_in_HSE06": "-0.45 0.62 0.64"}, {"nucleus": "¹³C", "count": 3, "place_Å": "2.36 -2.36 0.54", "from_the_nearest_atom_with_the_most_spin_Å": 1.48, "neighbours": "4 C at 1.48 to 1.55 Å", "spin_on_each_atom": {"HSE06": 0.002, "DD-PBE0": 0.004, "r²SCAN": 0.002, "PBEsol": 0.01}, "spin_in_its_sphere_in_HSE06": {"s": -0.002, "p": -0.004}, "isotropic_a_MHz": {"HSE06": -7.86, "DD-PBE0": -7.11, "r²SCAN": -7.07, "PBEsol": -5.27}, "core's_part_of_a_in_HSE06_MHz": 0.22, "axial_b_MHz": {"HSE06": 1.0, "DD-PBE0": 1.04, "r²SCAN": 1.06, "PBEsol": 1.09}, "principal_values_in_HSE06_MHz": [-9.1, -8.62, -5.85], "axis_of_b_in_HSE06": "-0.67 0.67 0.30"}, {"nucleus": "¹³C", "count": 6, "place_Å": "0.56 1.26 2.35", "from_the_nearest_atom_with_the_most_spin_Å": 1.49, "neighbours": "4 C at 1.49 to 1.56 Å", "spin_on_each_atom": {"HSE06": 0.01, "DD-PBE0": 0.012, "r²SCAN": 0.01, "PBEsol": 0.017}, "spin_in_its_sphere_in_HSE06": {"s": -0.002, "p": 0.002}, "isotropic_a_MHz": {"HSE06": -6.89, "DD-PBE0": -6.28, "r²SCAN": -5.99, "PBEsol": -4.77}, "core's_part_of_a_in_HSE06_MHz": -0.39, "axial_b_MHz": {"HSE06": 1.33, "DD-PBE0": 1.36, "r²SCAN": 1.44, "PBEsol": 1.39}, "principal_values_in_HSE06_MHz": [-8.73, -7.72, -4.22], "axis_of_b_in_HSE06": "-0.05 0.75 0.65"}, {"nucleus": "¹³C", "count": 6, "place_Å": "-3.03 -0.54 4.12", "from_the_nearest_atom_with_the_most_spin_Å": 3.7, "neighbours": "4 C at 1.53 to 1.54 Å", "spin_on_each_atom": {"HSE06": 0.009, "DD-PBE0": 0.01, "r²SCAN": 0.01, "PBEsol": 0.011}, "spin_in_its_sphere_in_HSE06": {"s": 0.001, "p": 0.006}, "isotropic_a_MHz": {"HSE06": 2.59, "DD-PBE0": 2.55, "r²SCAN": 2.93, "PBEsol": 2.39}, "core's_part_of_a_in_HSE06_MHz": -0.64, "axial_b_MHz": {"HSE06": 0.8, "DD-PBE0": 0.81, "r²SCAN": 0.89, "PBEsol": 0.85}, "principal_values_in_HSE06_MHz": [4.19, 1.86, 1.73], "axis_of_b_in_HSE06": "0.69 -0.30 -0.66"}], "zero_field_splitting": {"about": "It's for H = D(Sz² − S(S+1)/3) + E(Sx² − Sy²), and has only the electrons' magnetic dipole interaction, in one spin-polarised determinant. That leaves out spin–orbit coupling, which matters beside heavier atoms, or where two spins share one atom or a diatomic. It isn't corrected for spin contamination, which can change it by tens of per cent. A D or an E under about 150 MHz can be wholly the supercell's, and where E is near D/3, D's sign means little. Unless symmetry makes it zero, a small E beside a large D is rough, and is given only as a bound. It missed its check against 8 measured centres in diamond, SiC and h-BN: HSE06's median error in D's size was 42%, with 6 too large, and PBEsol's was 23%.", "D_MHz": {"HSE06": 2272, "DD-PBE0": 2150, "r²SCAN": 2122, "PBEsol": 1816}, "size_of_E_MHz": {"HSE06": 0, "DD-PBE0": 0, "r²SCAN": 0, "PBEsol": 0}, "axis_in_HSE06": "0.58 -0.58 0.58"}, "agreement_between_methods": {"about": "Each is against HSE06. The overlap is 1 − Σ|s − s′|/Σ(|s| + |s′|) over all atoms, and is 1 where their spins are the same. The counts and the mean are over the shells above that have a principal value of 5 MHz or more in HSE06, and the mean is of the changes' sizes, in the principal value whose axis lies nearest to that of HSE06's largest.", "DD-PBE0": {"overlap_of_the_atoms'_spins": 0.98, "shells_with_the_same_sign_of_a": "6 of 6", "same_strongest_shell": true, "mean_change_in_the_largest_principal_value_percent": 6}, "r²SCAN": {"overlap_of_the_atoms'_spins": 0.96, "shells_with_the_same_sign_of_a": "6 of 6", "same_strongest_shell": true, "mean_change_in_the_largest_principal_value_percent": 11}, "PBEsol": {"overlap_of_the_atoms'_spins": 0.91, "shells_with_the_same_sign_of_a": "6 of 6", "same_strongest_shell": true, "mean_change_in_the_largest_principal_value_percent": 24}}, "host_crystal": {"space_group": "Fd-3m", "primitive_cell_Å": ["0.0000 1.7799 -1.7799", "-1.7799 -1.7799 0.0000", "0.0000 1.7799 1.7799"], "supercell_matrix": [[-3, 0, 3], [-3, 0, -3], [-3, -6, -3]], "nearest_image_Å": 10.7}, "run_times": ["a rough start in PBEsol or PBEsol+U, an HSE06 relaxation, and the couplings in HSE06 and then in the three other methods, in VASP (216 atoms): 2,090 s on 16 vCPUs (AMD EPYC).", "a rough start in PBEsol or PBEsol+U and an HSE06 relaxation of the other state, in VASP (216 atoms): 807 s on 16 vCPUs (Intel Xeon)."]}